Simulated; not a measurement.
{"formula": "Ba3IrO7", "space_group": "P4/mbm", "property": "surface energy and work function", "of": {"face": "(1 0 1)", "termination": "BaO, with O at 0.14 Å beneath it as cut"}, "method": {"name": "r²SCAN on a slab", "program": "dft", "known_error": "In our r²SCAN tests on four faces of Fe and Ni, work functions were 0.25 to 1.0 eV too low, and Fe's mean surface energy matched measurement; other magnets' are untested."}, "notes": ["The slab was started in the crystal's magnetic order, and no other was tried at the face.", "The surface stress is rough: in our test on one face of a metal, it went from 0.8 to 1.9 N/m with the mesh and the thickness.", "The moments are sizes, for each element's outermost atoms, however deep those lie. Each is within a sphere whose radius is about 0.4 of its atom's shortest bond, so a change in that bond at the face changes the value by that alone.", "The cut breaks 21.1 Ba–O (2.67 to 2.91 Å) and 2.6 Ir–O (1.86 Å) bonds per nm², for the two new faces together.", "The slab is bare and stoichiometric. A learned potential (PET-OMat) chose its cut and starting positions, from which r²SCAN relaxed it, with its middle held. A reconstruction may have been missed, and no other thickness was tried.", "The values leave out spin–orbit coupling.", "The remaining notes are on the crystal's structure and ground state.", "Without a U, r²SCAN can turn an insulating oxide or halide with moments into a metal.", "The magnetic orders were compared without spin–orbit coupling, which is strong on Ir, and can change which is lowest.", "r²SCAN can give a metal moments that are too large, or that the real one lacks, and can choose the wrong order."], "caution": "Some of these results are doubtful; see the notes after them.", "structure": {"cell": {"a": 7.833, "c": 5.663}, "sites": [["Ba", "2a", 0, 0, 0], ["Ba", "4h", 0.1833, 0.6833, 0.5], ["Ir", "2d", 0, 0.5, 0], ["O", "2b", 0, 0, 0.5], ["O", "4g", 0.1701, 0.6701, 0], ["O", "8k", 0.3829, 0.8829, 0.2364]], "relaxed_in": "r²SCAN", "starting_structure": "a calculated one from the Alexandria database", "slab": {"atoms": 66, "thickness_A": 13.8, "surface_cell": {"a": 7.83, "b": 9.67, "gamma": 90.0}}}, "values": {"surface_energy_J_per_m2": 0.64, "work_function_eV": 4.71, "tensile_surface_stress_averaged_over_directions_N_per_m": 0.5, "outer_atoms_move_out_from_slab_middle_A": {"O": 0.28, "Ba": -0.23}, "moment_within_spheres_of_topmost_atoms_μB": {"Ir": 0.49}, "their_moment_within_spheres_in_the_crystal_μB": {"Ir": 0.43}}, "ground_state": {"method": "r²SCAN", "program": "dft", "energy_above_hull_meV_per_atom": 112, "magnetic_order": "ferromagnetic", "kind_of_order_is_decided_in_this_method": false}, "notes_on_the_results": {"notes": ["Relaxing moves O atoms by up to 1.6 Å, so the values are of a face that has rearranged, and may no longer end as it was cut.", "Relaxed in a learned potential, the crystal itself gains a little by distorting, which may have lowered this surface energy by up to 0.04 J/m².", "The remaining notes are on the crystal's structure and ground state.", "The magnetic order is undecided, since the lowest states are too close to rank with confidence."]}, "run_times": {"this_property": ["The learned potential PET-OMat, first guess at the structure, which DFT may not use (22 atoms): 13 s on 4 vCPUs (Intel Xeon).", "The learned potential PET-OMat, screening and relaxations of candidate slabs, 6 runs: from 8 s (at most 96 atoms) to 11 min (at most 96 atoms, 9 faces) on 16 vCPUs, summing to 31 min.", "r²SCAN relaxation in a fixed cell, 5 runs (spin-polarised, cell with vacuum): from 85 s (44 atoms, 25 k-points, 6 steps) to 11 min (110 atoms, 10 k-points, 11 steps) on 16 vCPUs (AMD EPYC), summing to 23 min.", "r²SCAN single point, 8 runs (spin-polarised): from 35 s (22 atoms, 588 k-points) to 11 min (110 atoms, 21 k-points, cell with vacuum) on 16 vCPUs, summing to 26 min.", "Together these used 21 vCPU-hours.", "These runs were for 5 cuts of its faces together."]}}